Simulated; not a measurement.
{"formula": "NbPdZn", "space_group": "Cmcm", "property": "optical response and colour of a metal", "method": {"name": "r²SCAN", "program": "dft", "known_error": "In our tests on 21 metals, its reflectance near 633 nm missed the measured one by 4 percentage points in the median, but by 19 to 28 in copper, TiN and AuAl₂, and in an earlier test by 38 in VN."}, "notes": ["The spectrum is that of independent particles, without local fields or spin–orbit coupling. The free electrons' damping isn't calculated, but taken as 0.1 eV. The transitions between bands are smeared by 0.1 eV, and their lifetimes, which would smooth peaks and dips, are left out.", "A reflectance is a flat surface's at normal incidence, and the colour is that of its mirror reflection in daylight. They and ε are means over polarisations. The film is free-standing and has that mean ε, and the sunlight is AM1.5G. The sphere is far smaller than the wavelength, and a value for a range is a mean over photon energy.", "The lowest plasmon is taken as the first energy at which ε₁ rises through zero with an ε₂ under 2, or under 5 if that zero is sharp. The strongest peak of energy loss can lie far higher. Over 8 eV ε₁ often grazes zero, so the plasmon can be many eV wide, and another zero could have counted. Its energy hasn't been tested against measurement."], "values": {"unscreened_plasma_energy_of_free_electrons_eV": 5.54, "least_unscreened_plasma_energy_over_polarisations_eV": 4.35, "polarisation_of_plasmon_and_onset": "along a", "lowest_plasmon_eV": 13.82, "interband_onset_eV": null, "reflectance_percent": {"450 nm": 51, "550 nm": 63, "633 nm": 68, "650 nm": 69}, "permittivity_at_633_nm": {"ε1": -14, "ε2": 21}, "interband_ε2": {"0.5 eV": 70, "0.75 eV": 51, "1 eV": 49, "1.25 eV": 39, "1.5 eV": 34, "2 eV": 20, "3 eV": 12, "5 eV": 8.2}, "plasmonic_quality_−ε1/ε2_at_633_nm": 0.65, "colour_CIELAB": {"L*": 83, "a*": 1, "b*": 11, "C*": 11}, "sunlight_absorbed_by_an_opaque_piece_percent": 34, "daylight_through_a_10_nm_film_percent": 25, "width_of_hyperbolic_range_eV": 0.0, "absorption_of_a_small_sphere_in_water_um2_per_um3": {"400 to 700 nm": 16, "700 to 1350 nm": 3.6}, "mean_interband_ε2_from_800_to_2500_nm": 46}, "structure": {"cell": {"a": 3.277, "b": 13.354, "c": 4.202}, "sites": [["Nb", "4c", 0, 0.2487, 0.25], ["Pd", "4c", 0, 0.9182, 0.25], ["Zn", "4c", 0, 0.5764, 0.25]], "relaxed_in": "r²SCAN", "starting_structure": "a calculated one from the Alexandria database"}, "ground_state": {"method": "r²SCAN", "program": "dft", "energy_above_hull_meV_per_atom": 67, "magnetic_order": "none"}, "notes_on_the_results": {"notes": ["The free electrons' plasma energy is 5.54 eV (6.1 along a, 4.3 along b and 6.0 along c). The plasmon is given for light polarised along a, where the crystal conducts best. With the transitions between bands, the lowest plasmon lies at 13.82 eV, where that polarisation's ε₁ rises through zero and ε₂, with the free electrons' part, is 1.1.", "For light polarised along a, the ε₂ of the transitions between bands is already over 1 at 0.3 eV, the lowest energy that is looked at, so no onset is given. A clear window, in which it stays under 1 just above the plasmon, is looked for only where the plasmon lies under 5 eV.", "At 633 nm, by axis, ε is −22 + 26i along a, −7.1 + 14i along b and −13 + 24i along c. Depending on the polarisation, it reflects 76% along a, 60% along b and 68% along c, a contrast of 15 points by the unrounded values.", "The absorption of a small sphere of it in water has no strong, clear peak between 0.5 and 5 eV, but rises to 64 μm² per μm³ by 5 eV. The sphere's plasmon needs ε₁ near −3.5 and a small ε₂.", "From 2.53 eV to 3.92 eV, ε₁ is negative for one polarisation and positive for another, and that is the widest of several such stretches. But to count as hyperbolic it has to be larger in size than ε₂ in both, and no such range is 0.05 eV wide. Within that stretch it comes nearest at 2.94 eV, where ε is −5.5 + 10i along a, 4.7 + 8.4i along b and −2.7 + 17i along c."]}, "run_times": {"this_property": ["r²SCAN single point with independent-particle optics (6 atoms, 640 k-points, 320-point k-mesh for the optics, 93 bands, k·p interpolation between the k-points): 39 s on 4 vCPUs (AMD EPYC)."]}}